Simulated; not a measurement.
{"formula": "MnFe3Rh4", "space_group": "P4/mmm", "property": "plasma frequency and Fermi velocity", "method": {"name": "r²SCAN", "program": "The DFT code and BoltzTraP2 26.3.1", "known_error": "In our tests on 28 metals, its plasma frequencies missed the measured ones by 13% in the median and were mostly too high, most of all in the magnets Fe and FeSn, at 1.7 and 2.6 times the measured."}, "notes": ["BoltzTraP2 interpolated the bands from 432 irreducible k-points. The sums over the Fermi surface are at 300 K, without spin–orbit coupling. The plasma frequency is Drude's, unscreened. All electrons are taken to have one mean free path λ, which isn't calculated. Correlations that make electrons heavier are left out.", "These are the figures of the magnetic order that is given, and can change much with that order.", "The remaining notes are on the crystal's structure and ground state.", "r²SCAN can give a metal moments that are too large, or that the real one lacks, and can choose the wrong order."], "caution": "The crystal's structure or ground state is in some doubt; see the notes after the results.", "structure": {"cell": {"a": 4.255, "c": 6.019}, "sites": [["Mn", "1a", 0, 0, 0], ["Fe", "1b", 0, 0, 0.5], ["Fe", "1c", 0.5, 0.5, 0], ["Fe", "1d", 0.5, 0.5, 0.5], ["Rh", "4i", 0, 0.5, 0.2546]], "relaxed_in": "r²SCAN", "starting_structure": "a calculated one from the Alexandria database"}, "values": {"plasma_frequency_eV": 4.99, "rms_fermi_velocity_1e5_m_per_s": 6.24, "resistivity_times_mean_free_path_1e-16_ohm_m2": 16.3, "lowest_plasma_frequency_eV": 4.95, "highest_plasma_frequency_eV": 5.06, "resistivity_times_mean_free_path_along_best_axis_1e-16_ohm_m2": 14.8, "resistivity_times_mean_free_path_along_worst_axis_1e-16_ohm_m2": 17.3, "spin_polarisation_of_current_percent": 72}, "ground_state": {"method": "r²SCAN", "program": "dft", "energy_above_hull_meV_per_atom": 0, "magnetic_order": "ferromagnetic"}, "notes_on_the_results": {"notes": ["The plasma frequency is 4.95 eV in the ab plane and 5.06 along c, with a root mean square of 4.99.", "The resistivity times λ is 17.3 × 10⁻¹⁶ Ω m² in the ab plane and 14.8 along c, with a harmonic mean of 16.3.", "The mean plasma frequency is 4.62 eV for the majority spin and 1.87 eV for the minority spin, which add in squares. In these sums the two spins have 0.09 and 0.25 states per eV and atom, with root-mean-square velocities of 11.4 and 2.72 × 10⁵ m/s. With one relaxation time, the current's spin polarisation is 72%, in favour of the majority spin.", "The remaining notes are on the crystal's structure and ground state.", "The ground state leaves out spin–orbit coupling, which is strong on Rh, and can change or remove the moments, and with them the order and any gap."]}, "run_times": {"this_property": ["r²SCAN single point with band energies, 5 runs (8 atoms, 768 k-points, spin-polarised): from 10 s (bands at 75 k-points) to 27 s (bands at 320 k-points) on 16 vCPUs (AMD EPYC), summing to 88 s.", "BoltzTraP2, band interpolation and Boltzmann transport, 3 runs (8 atoms): from 33 s (16 bands, 432 irreducible k-points) to 38 s (16 bands, 189 irreducible k-points) on 4 vCPUs (Intel Xeon), summing to 1.8 min.", "Together these used 31 vCPU-minutes."]}}